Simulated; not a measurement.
{"step": "Ge• + HF → Ge–F + H", "site": "a dangling bond on Ge, backed by two O and one Ge", "place": "1.1 Å into the amorphous GeO₂ from interface 1, Ge(001) under GeO₂", "stack": "GeO₂ on Ge(001) (model 2)", "series": ["a molecule that passivates one dangling bond and frees an H atom (at H100, a dangling bond on Ge, backed by two O and one Ge) in a stack of GeO₂ on Ge(001) (model 2), by the molecule"], "model": "The clean cell has 192 atoms and is 11.4 × 11.4 Å in the plane. It repeats 18 Å of Ge and 10 Å of amorphous GeO₂, with no vacuum. In the plane the Ge has r²SCAN's lattice constant (a = 5.677 Å). The film is one small, fully bonded network of about 3.7 g/cm³, which stands in for the glass. The channel's atoms with one, two and three bonds to O number 3, 6 and 1 at interface 1, and 3, 3 and 4 at interface 2. The cell is one of 48 networks that were annealed by switching bonds under a model of springs, with four H atoms on chosen sorts of site. The learned potential PET-MAD relaxed the lowest, and r²SCAN chose among eight for a low energy, a clean gap, a small field in the channel and a usual density. The cell was aged until 47 anneals and pushes with PET-MAD proposed nothing that r²SCAN put 0.01 eV lower. r²SCAN then relaxed its atoms and its period. A real interface has many local structures, and this is only one.", "method": "Plane-wave PAW DFT in our DFT code, with waves that fade out about a cutoff of 510 eV and end at 561, the one k-point (¼, ¼, ¼) and 0.01 eV of Gaussian smearing. A model of springs sketched routes for this step, with its possible partners and the sides from which they meet. A learned potential followed those, and proposed 2 routes. The meta-GGA r²SCAN took a single point at each one's top, and relaxed the ends of each, with all atoms free in a fixed lattice. It ran a climbing-image nudged elastic band of five inner images on 2 of them, and the one with about the lowest top is given, with a preference for the named bonds and for low ends. The screened hybrid HSE06 then relaxed that route's ends and band again. The values in the double range-separated hybrid HISS and the long-range corrected hybrid LC-ωPBE are single points on HSE06's structures. The values in r²SCAN+rVV10 and the GGA RPBE are single points on r²SCAN's structures. The periodic images of each stage's fitted dipole are removed by this study's own model of layered dielectrics. Every functional's start, top and end were solved with a search for lower electronic states. This is one step at one site of one model, and another mechanism can be lower. The energies have no vibrations, tunnelling or temperature.", "known_errors": "Against 10 measured activation energies of H₂'s reaction with dangling bonds and of the H's loss, with zero-point terms, HSE06 was 0.35 eV off on average (16% of their size). That missed our marks, but beat predicting no change between like cases. The others' mean misses were: HISS 0.36 eV (17%), r²SCAN 0.39 eV (18%). At the Si and Ge of a channel, its barriers counted from H₂ in the gas were on average 0.33 eV too low (21%), and its energies to free an H atom 0.48 eV too high (18%). Some of the measured barriers count from H₂ dissolved in the oxide, which could move that first error by 0.1 eV (6%) either way. Those are all in Si, SiGe, SiC or SiO₂, and no other material's, passivant's or step's energy was checked. In 162 cases drawn at random, a wider search from another seed found a top over 0.1 eV lower in r²SCAN for 11, by up to 1.05 eV (65% of its barrier). In 124 cases, VASP's r²SCAN barrier on the same structures differed by 0.01 eV on average (0.9%). A site alone was relaxed once from the clean stack's structure, with no search for lower forms. ", "notes": ["In HSE06 and r²SCAN the program warned that an end may lie above its minimum, which would make the barrier from it too low.", "In HSE06 the path passes a well of at least 0.51 eV, so it is more than one step, and only one of its tops was climbed.", "In HSE06 the path dips at least 0.51 eV under its start on that side of the top, so the barrier from that dip is higher.", "In r²SCAN the path passes a well of at least 0.58 eV, so it is more than one step, and only one of its tops was climbed.", "In r²SCAN the path dips at least 0.58 eV under its start on that side of the top, so the barrier from that dip is higher."], "conventions": "The reaction energy is the end's less the start's. Each is this route's own local minimum, with the reactants or the products side by side, and their lowest form can lie well under it. Atoms keep their numbers in the clean stack, but for added ones and the site's own H, which follow those, and z runs across the layers. Each near atom is given in one periodic image, so a bond may cross the cell's edge. An IAO charge is an atom's charge in our DFT code's intrinsic atomic orbitals.", "bonds_in_HSE06": {"broken": ["F193–H194"], "formed": ["Ge99–F193"]}, "barrier_eV": {"HSE06": 1.84, "HISS": 1.94, "LC-ωPBE": 1.97, "r²SCAN": 1.68, "r²SCAN+rVV10": 1.66, "RPBE": 1.76}, "reverse_barrier_eV": {"HSE06": 0.74, "HISS": 0.95, "LC-ωPBE": 1.12, "r²SCAN": 0.62, "r²SCAN+rVV10": 0.62, "RPBE": 0.48}, "reaction_energy_eV": {"HSE06": 1.1, "HISS": 0.99, "LC-ωPBE": 0.84, "r²SCAN": 1.05, "r²SCAN+rVV10": 1.03, "RPBE": 1.28}, "eV over the neutral dangling bond alone and HF in the gas": {"start": {"HSE06": -0.04, "HISS": -0.09, "LC-ωPBE": -0.06, "r²SCAN": -0.25, "r²SCAN+rVV10": -0.41, "RPBE": 0.31}, "top": {"HSE06": 1.8, "HISS": 1.85, "LC-ωPBE": 1.9, "r²SCAN": 1.43, "r²SCAN+rVV10": 1.24, "RPBE": 2.07}, "end": {"HSE06": 1.06, "HISS": 0.9, "LC-ωPBE": 0.78, "r²SCAN": 0.8, "r²SCAN+rVV10": 0.62, "RPBE": 1.59}}, "eV over the neutral passivated site alone and a free H atom": {"start": {"HSE06": -1.02, "HISS": -0.93, "LC-ωPBE": -0.79, "r²SCAN": -1.14, "r²SCAN+rVV10": -1.2, "RPBE": -1.06}, "top": {"HSE06": 0.82, "HISS": 1.01, "LC-ωPBE": 1.18, "r²SCAN": 0.54, "r²SCAN+rVV10": 0.45, "RPBE": 0.7}, "end": {"HSE06": 0.08, "HISS": 0.06, "LC-ωPBE": 0.06, "r²SCAN": -0.08, "r²SCAN+rVV10": -0.17, "RPBE": 0.21}}, "reaction_energy_between_the_separated_parts_eV": {"HSE06": 0.98, "HISS": 0.84, "LC-ωPBE": 0.72, "r²SCAN": 0.89, "r²SCAN+rVV10": 0.79, "RPBE": 1.37}, "agreement_of_the_functionals": {"spread_of_the_barrier": "0.31 eV, or 17% of HSE06's barrier", "all_give_the_reaction_energy_one_sign": true}, "paths": {"HSE06": {"distance_along_it_angstrom": [0.0, 1.87, 2.45, 4.42, 5.79, 7.41, 8.94], "uncorrected_energy_eV": [0.0, -0.43, -0.51, 0.01, 0.0, 1.85, 1.11], "lengths_angstrom": {"Ge99–F193": [2.86, 1.8, 1.78, 2.75, 2.68, 1.85, 1.73], "F193–H194": [0.94, 1.55, 1.7, 0.94, 0.95, 1.33, 3.01]}}, "r²SCAN": {"distance_along_it_angstrom": [0.0, 1.52, 2.83, 4.02, 5.34, 6.56, 8.09], "uncorrected_energy_eV": [0.0, -0.23, -0.58, -0.35, 0.14, 1.68, 1.05], "lengths_angstrom": {"Ge99–F193": [2.85, 1.93, 1.79, 1.85, 2.5, 1.85, 1.74], "F193–H194": [0.94, 1.25, 1.7, 1.44, 0.94, 1.35, 3.03]}}}, "hydrogen's_vibrations_in_r²SCAN": {"moving_atoms_with_all_others_held": ["H194"], "harmonic_modes_per_cm": {"start": [568, 655, 3512], "top": ["1284i", 345, 429], "end": [229, 238, 350]}, "zero_point_energy_to_add_eV": {"barrier": {"H": -0.246, "D": -0.174}, "reverse_barrier": {"H": -0.003, "D": -0.002}, "reaction_energy": {"H": -0.243, "D": -0.172}}}, "rates": {"about": "Estimates as (kT/h) exp(−barrier/kT), with any zero-point term above, and with no entropy or tunnelling. They are for atoms that already lie as at that end, so the supply of a reactant isn't in them. A barrier under 0.15 eV has none, nor has a path with no top between its ends, or an end that is held or that lies over a dip. The isotope ratio is from the harmonic partition functions of the modes above. An error of 0.1 eV is a factor of 18 at 125 °C, and of 6 at 400 °C.", "reverse at 125 °C": {"log10_per_second": {"HSE06": 3.6, "HISS": 0.9, "LC-ωPBE": -1.2, "r²SCAN": 5.1, "r²SCAN+rVV10": 5.1, "RPBE": 6.9}, "spread_in_decades": 8.1, "rate_over_that_with_D_for_every_moving_H": 1.4}, "reverse at 400 °C": {"log10_per_second": {"HSE06": 7.6, "HISS": 6.1, "LC-ωPBE": 4.8, "r²SCAN": 8.5, "r²SCAN+rVV10": 8.5, "RPBE": 9.6}, "spread_in_decades": 4.8, "rate_over_that_with_D_for_every_moving_H": 1.4}}, "electrons_in_HSE06": {"gap of Ge, eV": 0.67, "start": {"iao_charges": {"F193": -0.49, "H194": 0.46, "Ge99": 0.88}, "hirshfeld_spins": {"Ge99": 0.42, "Ge96": 0.16, "O133": 0.07}, "localised orbitals over the valence edge of Ge": [{"eV": -0.23, "spin": "up", "filling": 1.0, "largest_shares": {"Ge99": 0.29, "Ge96": 0.16, "Ge125": 0.06, "O133": 0.06}}]}, "top": {"iao_charges": {"F193": -0.45, "H194": 0.15, "Ge99": 1.18}, "hirshfeld_spins": {"H194": 0.42, "Ge99": 0.12, "F193": 0.08}, "localised orbitals over the valence edge of Ge": [{"eV": 0.65, "spin": "up", "filling": 1.0, "largest_shares": {"H194": 0.45, "Ge99": 0.1, "F193": 0.09}}]}, "end": {"iao_charges": {"F193": -0.51, "H194": 0.01, "Ge99": 1.31}, "hirshfeld_spins": {"H194": 0.8}, "localised orbitals over the valence edge of Ge": [{"eV": -2.27, "spin": "up", "filling": 1.0, "largest_shares": {"H194": 0.37}}, {"eV": -2.26, "spin": "up", "filling": 1.0, "largest_shares": {"H194": 0.26}}]}}, "ends_in_HSE06": {"start": [{"atom": "F193", "bonds_angstrom": {"H194": 0.94}}, {"atom": "H194", "bonds_angstrom": {"F193": 0.94}}, {"atom": "Ge99", "bonds_angstrom": {"O133": 1.784, "O165": 1.785, "Ge96": 2.503}, "bond_angles_degrees": [94.4, 104.4, 119.0]}], "end": [{"atom": "F193", "bonds_angstrom": {"Ge99": 1.73}}, {"atom": "H194", "bonds_angstrom": {}}, {"atom": "Ge99", "bonds_angstrom": {"F193": 1.73, "O133": 1.747, "O165": 1.751, "Ge96": 2.43}, "bond_angles_degrees": [99.5, 102.4, 105.3, 111.3, 112.6, 124.6]}]}, "near_atoms_in_HSE06_angstrom": {"start": {"H194": [0.53, -0.47, -0.04], "F193": [-0.35, -0.12, -0.04], "O189": [-0.1, -2.11, 1.78], "O185": [-0.67, 2.76, -0.82], "O144": [-2.92, -0.52, 1.59], "O154": [1.76, 1.4, -1.06], "O166": [1.72, -1.79, -0.18], "Ge99": [-0.51, -1.06, -2.73], "Ge108": [0.82, -3.06, 0.65], "Ge4": [-2.24, 0.72, 2.59], "Ge115": [-3.24, -1.38, 0.13], "O148": [-1.5, 2.08, 1.85], "O161": [-1.01, -0.06, 3.54], "O165": [1.11, -1.68, -3.13], "O135": [-2.93, -0.46, -1.31], "O137": [3.06, 2.13, 1.37], "Ge91": [3.43, -1.63, -0.53], "O133": [-1.54, -2.51, -2.64], "Ge130": [-1.6, -3.65, -1.35], "O150": [2.41, 0.57, 3.78], "O172": [-3.01, 1.12, -3.64], "Ge96": [-1.87, 0.03, -4.53], "Ge126": [1.5, -2.82, -4.41], "O138": [-0.06, -3.46, -4.87]}, "top, those over 0.1 Å from the start": {"H194": [0.0, 0.0, 0.0], "F193": [-0.42, -0.38, -1.2], "O189": [-0.1, -1.98, 1.67], "O185": [-0.45, 2.53, -0.63], "O144": [-2.42, -0.06, 1.06], "O154": [1.96, 1.34, -1.2], "O166": [1.89, -1.88, -0.24], "Ge99": [-0.56, -1.16, -2.88], "Ge108": [0.87, -2.98, 0.61], "Ge4": [-2.17, 0.83, 2.52], "O148": [-1.44, 2.35, 2.11], "O135": [-3.37, -0.69, -1.47], "Ge91": [3.58, -1.64, -0.51]}, "end, those over 0.1 Å from the start": {"H194": [0.71, 0.52, 1.19], "F193": [-0.55, -0.46, -1.36], "O189": [-0.14, -2.0, 1.65], "O185": [-0.44, 2.5, -0.62], "O144": [-2.4, -0.04, 1.02], "O154": [1.99, 1.32, -1.2], "O166": [1.9, -1.85, -0.23], "Ge99": [-0.59, -1.21, -2.92], "Ge108": [0.84, -2.96, 0.57], "Ge4": [-2.17, 0.83, 2.5], "Ge115": [-3.17, -1.31, 0.14], "O148": [-1.46, 2.36, 2.11], "O135": [-3.46, -0.72, -1.47], "Ge91": [3.58, -1.62, -0.5], "O133": [-1.65, -2.59, -2.74]}}, "other_routes_in_r²SCAN": ["Its top lies 0.23 eV under the given one's, and in it Ge96–Ge99 also breaks."], "run_times": ["r²SCAN relaxation in our DFT code (192 atoms): 68 s on 16 vCPUs (AMD EPYC).", "r²SCAN single point with a search for lower states in our DFT code, 6 runs (191 to 193 atoms): 164 to 604 s each on 16 vCPUs (AMD EPYC, Intel Xeon, Intel Xeon 6975P-C).", "sketches of the reaction's routes from a model of springs: 4 s on 2 vCPUs (AMD EPYC).", "searches for saddles and their ends with a learned potential, and not DFT (193 atoms): 34 s on one shared H100.", "r²SCAN single point in our DFT code, 2 runs (193 atoms): 155 to 172 s each on 16 vCPUs (Intel Xeon, Intel Xeon 6975P-C).", "r²SCAN relaxation of a reaction's end in our DFT code, 8 runs (191 to 193 atoms): 212 to 877 s each on 16 vCPUs (AMD EPYC, AMD EPYC 9755, AMD EPYC 9R45, Intel Xeon).", "r²SCAN elastic band in our DFT code, 2 runs (193 atoms): 4,793 to 6,667 s each on 32 vCPUs (Intel Xeon).", "HSE06 relaxation in our DFT code (192 atoms): 273 s on 32 vCPUs (AMD EPYC).", "HSE06 single point with a search for lower states in our DFT code, 2 runs (191 to 192 atoms): 41 to 60 s each on one H200.", "HSE06 relaxation of a reaction's end in our DFT code, 3 runs (192 to 193 atoms): 19 to 30 s each on one H100.", "HSE06 elastic band in our DFT code (193 atoms): 9,715 s on 60 vCPUs (AMD EPYC).", "HSE06 single point with a search for lower states in our DFT code, 4 runs (192 to 193 atoms): 42 to 59 s each on one H100.", "HSE06 relaxation of a reaction's end in our DFT code (191 atoms): 23 s on one H200.", "HISS single point with a search for lower states in our DFT code, 4 runs (192 to 193 atoms): 57 to 60 s each on one H100.", "HISS single point with a search for lower states in our DFT code, 2 runs (191 to 192 atoms): 61 to 71 s each on one H200.", "RPBE single point with a search for lower states in our DFT code, 6 runs (191 to 193 atoms): 161 to 471 s each on 16 vCPUs (AMD EPYC, Intel Xeon, Intel Xeon 6975P-C).", "r²SCAN+rVV10 single point with a search for lower states in our DFT code, 6 runs (191 to 193 atoms): 199 to 804 s each on 16 vCPUs (AMD EPYC, AMD EPYC 9R45, Intel Xeon, Intel Xeon 6975P-C).", "LC-ωPBE single point with a search for lower states in our DFT code, 4 runs (192 to 193 atoms): 83 to 100 s each on one H100.", "LC-ωPBE single point with a search for lower states in our DFT code, 2 runs (191 to 192 atoms): 74 to 116 s each on one H200.", "r²SCAN displacements of hydrogen in our DFT code, 3 runs (193 atoms): 602 to 1,493 s each on 16 vCPUs (AMD EPYC 9755, Intel Xeon, Intel Xeon Platinum 8488C)."]}